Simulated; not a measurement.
{"material": "amorphous SiO₂/largely crystalline HfO₂ with an oxide layer of 50% Sr and 50% Ta", "family": "dipole layers between amorphous silica and largely crystalline hafnia", "design": {"dopant": "Ta", "codopant": "Sr", "share": 50}, "added_cations_1e14_per_cm2": {"Sr": 3.63, "Ta": 3.63}, "method": "Learned potentials made this structure. NEP89 quenched the two films, and PET-MAD relaxed them, and then, with every mass set to 25 u, melted the middle of the stack at 5000 K, held it at 3200 K for 4.5 ps, cooled it to 1400 K in 9 ps and then to 100 K, and relaxed it. r²SCAN at 500 eV (PAW, Γ point, dipole correction) then relaxed it for up to 12 steps, towards 0.12 eV/Å. Atoms tagged 0 stayed where the potentials put them, and those tagged 2 moved as one body. The undoped stacks' and crystalline oxides' values were calculated beforehand in the DFT code, with the same PAW files. A threshold shift is the vacuum step of a blank, which is the same stack with a layer of HfO₂, less this stack's.", "check_against_measurements": "This method missed its check: for six elements, differences between mean shifts were 0.32 V off, where 0.25 was allowed and predicting no change gives 0.44. That supports a large change's direction, and not its size. The other quantities are unchecked. Measured with Sr alone, in other stacks: the most negative of five caps of unknown dose (Kirsch et al., Applied Physics Letters, 2008), whose shifts were 0.25 to 0.6 V in size (Sivasubramani et al., VLSI Symposium 2007).", "limits": "There is no silicon channel, gate metal or fixed charge, and the layer was put at the interface by hand. The potentials have no explicit long-range electrostatics. PET-MAD's energies favour large dipoles more than r²SCAN's do, so it probably exaggerates differences between layers. The slab's free faces can set its gap. The melt's height is fixed by an assumed volume for each oxide, which the added thickness mostly repeats.", "note": "This is one small glass. Its step scatters from glass to glass by 0.6 to 1.2 V, depending on the layer, so only the mean of many is a prediction. A state's shares are as the DFT code divides it among the atoms, and another division would give other shares.", "zero_of_the_shifts": "The blank only adds HfO₂ to HfO₂, which should shift nothing, yet its vacuum step lies 0.26 ± 0.05 V from that of the stack with no layer, for an unknown cause. So the zero of these shifts is unsure by about that much, and those from the blank were mostly more negative than the measured ones.", "threshold_shift_of_all_cells_V": {"mean": -0.627, "standard_error": 0.074, "cells": 128, "mean_from_the_stack_with_no_layer": -0.362}, "r2SCAN": {"vacuum_step_hafnia_less_silica_eV": -0.71, "slab_gap_eV": 4.125, "highest_filled_state_shares": {"O": 0.95, "Si": 0.0, "Hf": 0.05, "Sr": 0.0, "Ta": 0.0}, "lowest_empty_state_shares": {"O": 0.36, "Si": 0.01, "Hf": 0.03, "Sr": 0.01, "Ta": 0.59}, "threshold_shift_V": -0.81, "largest_force_left_eV_per_angstrom": 0.103, "dopants": {"Sr": {"effective_coordination_number": 5.18, "oxygen_bond_angstrom": 2.515, "share_of_its_oxygens_on_Si": 0.25, "share_of_its_oxygens_on_Hf": 0.5}, "Ta": {"effective_coordination_number": 4.18, "oxygen_bond_angstrom": 1.882, "share_of_its_oxygens_on_Si": 0.28, "share_of_its_oxygens_on_Hf": 0.44}}, "Si_O_Si_bridges": 45, "oxygens_on_one_Si": 6, "O_O_bonds": 0}, "structure_from_the_learned_potentials": {"cell_angstrom": [10.5, 10.5, 30.0], "elements": "O Si O Si O O O Si O O Si Si O O Si Si O Si O Si O O O O O O Si O O Si Si O Si O O O O O O O O O Si O Si Si Si Si O O O O O O O O Si Si O O O O Si Si O O Si O O O O Si O O Hf O Hf O O O O O O O Hf Hf O Hf O O O O O O O O O O O Hf O Hf O O O Hf Hf O Hf O Hf O O O O Hf O O O O O Hf Hf Hf O Hf O Hf O O O O O Hf Hf O Hf Hf Hf O Hf O Hf O O O O Sr Sr Sr O O O Ta O Ta O O Sr O Ta O O Ta O O", "tags": "1001101011100111000101100011100111001000000110010111100010001011001111101211211111111112221221112222222121112221222121212221111122212112222111221111111111111111111111", "positions_angstrom": [[8.548, 0.38, 13.096], [8.084, 5.656, 6.825], [2.458, 1.23, 8.021], [1.382, 2.061, 11.206], [4.272, 6.246, 10.152], [4.621, 7.228, 5.73], [2.188, 2.998, 10.132], [8.967, 0.831, 7.409], [8.206, 5.96, 13.367], [5.666, 8.361, 10.725], [3.418, 3.434, 12.88], [7.81, 8.662, 7.026], [7.625, 8.585, 8.66], [8.302, 6.764, 10.78], [2.373, 6.398, 12.294], [6.605, 9.234, 9.758], [8.011, 5.58, 8.453], [2.859, 3.557, 5.992], [8.404, 7.239, 6.498], [7.589, 6.882, 12.23], [5.014, 1.647, 7.468], [1.314, 6.486, 13.485], [7.647, 3.055, 11.801], [6.356, 9.006, 6.394], [0.539, 3.223, 8.19], [4.599, 8.04, 8.193], [6.157, 2.382, 11.609], [9.36, 4.446, 10.403], [6.063, 6.35, 12.181], [5.016, 5.669, 6.144], [3.93, 6.607, 8.62], [7.502, 10.166, 10.725], [1.228, 7.373, 9.456], [2.883, 4.855, 12.337], [9.648, 1.973, 6.46], [4.716, 5.544, 7.722], [1.416, 0.59, 10.562], [10.43, 6.488, 9.177], [6.643, 5.344, 6.06], [5.637, 10.237, 8.983], [2.336, 6.854, 8.377], [2.965, 3.714, 7.603], [6.07, 1.26, 8.615], [9.875, 4.114, 13.03], [4.9, 7.105, 11.371], [10.417, 3.417, 6.671], [4.815, 8.59, 6.664], [8.501, 9.76, 11.928], [9.85, 0.458, 8.704], [9.912, 9.623, 11.179], [7.896, 8.426, 12.633], [2.275, 2.292, 12.547], [1.642, 6.927, 10.954], [3.967, 4.629, 5.397], [7.546, 1.38, 7.967], [0.984, 8.976, 9.269], [7.152, 0.85, 13.84], [3.644, 0.997, 6.879], [3.87, 9.921, 6.449], [9.304, 4.615, 6.44], [6.1, 1.088, 12.612], [1.226, 3.705, 5.688], [9.036, 5.833, 9.676], [9.236, 3.497, 11.696], [8.76, 9.914, 6.621], [3.258, 1.998, 5.632], [0.214, 10.227, 9.892], [3.692, 7.366, 12.419], [5.94, 2.116, 10.012], [10.279, 2.269, 11.377], [1.318, 9.153, 17.241], [2.073, 2.758, 8.556], [8.49, 7.687, 20.94], [3.24, 9.087, 22.781], [8.361, 3.758, 19.029], [1.485, 10.411, 20.755], [1.488, 7.973, 23.067], [1.49, 5.161, 20.692], [1.497, 7.652, 20.975], [3.2, 10.138, 18.952], [9.77, 0.595, 16.176], [6.678, 4.903, 18.754], [4.904, 2.461, 20.887], [1.897, 4.085, 16.95], [3.244, 1.064, 20.421], [3.271, 6.271, 20.492], [4.944, 7.7, 20.908], [10.239, 0.06, 24.17], [8.488, 4.157, 24.596], [4.986, 4.157, 24.603], [3.286, 4.864, 18.982], [8.49, 1.352, 24.544], [1.491, 9.411, 24.593], [4.976, 10.43, 20.682], [6.682, 2.351, 19.024], [8.439, 5.189, 20.613], [10.238, 9.087, 22.78], [8.487, 9.409, 24.595], [4.988, 6.6, 24.546], [3.24, 5.307, 24.172], [10.236, 1.31, 22.585], [3.24, 0.056, 24.172], [1.485, 6.601, 24.538], [8.681, 2.463, 20.704], [1.484, 1.353, 24.542], [10.273, 1.053, 20.464], [10.215, 6.198, 20.5], [10.268, 4.721, 18.889], [6.739, 0.058, 24.172], [3.241, 3.837, 22.781], [8.487, 2.722, 23.07], [8.525, 10.408, 20.706], [6.734, 3.838, 22.782], [3.24, 1.31, 22.59], [4.989, 9.408, 24.599], [1.565, 3.729, 19.194], [6.733, 6.561, 22.59], [6.548, 6.864, 15.525], [6.736, 9.089, 22.78], [1.505, 2.476, 20.88], [10.238, 6.56, 22.585], [8.487, 7.973, 23.069], [6.737, 5.306, 24.174], [1.572, 8.891, 19.365], [5.038, 5.144, 20.71], [8.428, 8.884, 19.257], [8.462, 3.254, 17.134], [4.952, 8.948, 19.185], [1.491, 4.159, 24.595], [3.24, 6.56, 22.588], [4.992, 1.351, 24.548], [6.756, 10.17, 18.957], [8.49, 6.598, 24.539], [4.997, 3.699, 19.205], [6.717, 6.287, 20.466], [10.24, 3.835, 22.78], [4.988, 7.97, 23.071], [1.49, 2.722, 23.068], [10.239, 5.307, 24.169], [10.259, 7.571, 19.012], [6.74, 0.996, 20.502], [3.253, 2.364, 18.742], [4.988, 2.72, 23.072], [6.737, 1.312, 22.588], [4.925, 3.352, 16.992], [9.868, 7.598, 14.986], [10.084, 5.033, 15.552], [7.35, 1.114, 16.982], [6.847, 4.518, 15.771], [9.91, 2.724, 15.045], [6.711, 7.66, 19.039], [10.208, 10.127, 18.899], [2.1, 1.36, 16.29], [3.177, 2.936, 16.396], [5.233, 8.954, 17.099], [10.007, 6.075, 14.062], [6.681, 10.125, 14.838], [4.883, 3.246, 12.186], [0.624, 6.732, 16.923], [3.48, 3.354, 14.536], [6.695, 8.575, 16.054], [0.426, 1.946, 18.592], [3.182, 7.614, 18.974], [0.674, 0.416, 17.26], [8.173, 8.868, 17.139], [7.411, 2.159, 14.727]]}, "structure_after_r2SCAN": {"cell_angstrom": [10.5, 10.5, 30.0], "elements": "O Si O Si O O O Si O O Si Si O O Si Si O Si O Si O O O O O O Si O O Si Si O Si O O O O O O O O O Si O Si Si Si Si O O O O O O O O Si Si O O O O Si Si O O Si O O O O Si O O Hf O Hf O O O O O O O Hf Hf O Hf O O O O O O O O O O O Hf O Hf O O O Hf Hf O Hf O Hf O O O O Hf O O O O O Hf Hf Hf O Hf O Hf O O O O O Hf Hf O Hf Hf Hf O Hf O Hf O O O O Sr Sr Sr O O O Ta O Ta O O Sr O Ta O O Ta O O", "tags": "1001101011100111000101100011100111001000000110010111100010001011001111101211211111111112221221112222222121112221222121212221111122212112222111221111111111111111111111", "positions_angstrom": [[8.673, 0.422, 13.02], [8.084, 5.656, 6.825], [2.458, 1.23, 8.021], [1.458, 2.094, 11.256], [4.3, 6.254, 10.145], [4.621, 7.228, 5.73], [2.205, 3.015, 10.128], [8.967, 0.831, 7.409], [8.163, 6.054, 13.518], [5.715, 8.362, 10.72], [3.539, 3.524, 12.889], [7.81, 8.662, 7.026], [7.625, 8.585, 8.66], [8.374, 6.615, 10.871], [2.414, 6.47, 12.301], [6.625, 9.257, 9.758], [8.011, 5.58, 8.453], [2.859, 3.557, 5.992], [8.404, 7.239, 6.498], [7.6, 6.872, 12.274], [5.014, 1.647, 7.468], [1.393, 6.662, 13.509], [7.733, 3.174, 11.764], [6.356, 9.006, 6.394], [0.539, 3.223, 8.19], [4.599, 8.04, 8.193], [6.248, 2.478, 11.595], [9.46, 4.345, 10.253], [6.076, 6.35, 12.181], [5.016, 5.669, 6.144], [3.93, 6.607, 8.62], [7.513, 10.206, 10.714], [1.228, 7.376, 9.458], [2.918, 4.926, 12.37], [9.648, 1.973, 6.46], [4.716, 5.544, 7.722], [1.408, 0.629, 10.578], [10.43, 6.488, 9.177], [6.643, 5.344, 6.06], [5.637, 10.237, 8.983], [2.336, 6.854, 8.377], [2.965, 3.714, 7.603], [6.07, 1.26, 8.615], [9.953, 4.406, 12.91], [4.933, 7.118, 11.356], [10.417, 3.417, 6.671], [4.815, 8.59, 6.664], [8.528, 9.78, 11.898], [9.85, 0.458, 8.704], [9.924, 9.589, 11.139], [7.921, 8.437, 12.579], [2.41, 2.349, 12.559], [1.655, 6.936, 10.952], [3.967, 4.629, 5.397], [7.546, 1.38, 7.967], [0.984, 8.976, 9.269], [7.382, 1.025, 13.832], [3.644, 0.997, 6.879], [3.87, 9.921, 6.449], [9.304, 4.615, 6.44], [6.244, 1.25, 12.676], [1.226, 3.705, 5.688], [9.065, 5.78, 9.667], [9.328, 3.593, 11.67], [8.76, 9.914, 6.621], [3.258, 1.998, 5.632], [0.233, 10.24, 9.887], [3.73, 7.44, 12.383], [5.994, 2.123, 10.014], [10.379, 2.335, 11.556], [1.665, 9.457, 17.226], [2.073, 2.758, 8.556], [8.903, 8.001, 20.927], [3.651, 9.412, 22.768], [8.75, 4.069, 19.0], [1.88, 10.732, 20.735], [1.898, 8.298, 23.054], [1.878, 5.483, 20.673], [1.897, 7.973, 20.956], [3.6, 10.474, 18.946], [10.134, 0.912, 16.148], [7.081, 5.223, 18.727], [5.281, 2.794, 20.85], [2.233, 4.39, 16.933], [3.635, 1.399, 20.406], [3.669, 6.587, 20.483], [5.356, 8.016, 20.909], [10.649, 0.385, 24.156], [8.898, 4.482, 24.583], [5.397, 4.482, 24.59], [3.676, 5.182, 18.973], [8.9, 1.676, 24.532], [1.901, 9.736, 24.58], [5.373, 10.764, 20.687], [7.074, 2.674, 19.01], [8.837, 5.5, 20.595], [10.648, 9.412, 22.767], [8.898, 9.734, 24.582], [5.398, 6.925, 24.533], [3.65, 5.632, 24.159], [10.646, 1.635, 22.572], [3.651, 0.381, 24.159], [1.896, 6.926, 24.525], [9.081, 2.786, 20.683], [1.895, 1.678, 24.529], [10.669, 1.371, 20.464], [10.606, 6.521, 20.484], [10.647, 5.053, 18.858], [7.149, 0.383, 24.159], [3.651, 4.162, 22.768], [8.897, 3.047, 23.057], [8.924, 10.731, 20.724], [7.145, 4.163, 22.769], [3.65, 1.635, 22.577], [5.399, 9.733, 24.586], [1.938, 4.07, 19.17], [7.143, 6.886, 22.577], [6.786, 7.116, 15.659], [7.146, 9.414, 22.767], [1.926, 2.805, 20.855], [10.648, 6.884, 22.572], [8.897, 8.298, 23.056], [7.147, 5.631, 24.161], [1.984, 9.205, 19.351], [5.441, 5.464, 20.685], [8.827, 9.211, 19.268], [8.826, 3.523, 17.106], [5.35, 9.279, 19.212], [1.902, 4.484, 24.582], [3.65, 6.885, 22.575], [5.402, 1.676, 24.535], [7.165, 10.496, 18.973], [8.9, 6.923, 24.526], [5.397, 4.035, 19.171], [7.119, 6.6, 20.454], [10.65, 4.16, 22.767], [5.399, 8.295, 23.058], [1.9, 3.046, 23.055], [10.65, 5.632, 24.156], [10.663, 7.888, 18.989], [7.142, 1.328, 20.498], [3.629, 2.688, 18.663], [5.398, 3.045, 23.059], [7.147, 1.637, 22.575], [5.299, 3.66, 16.946], [9.872, 7.895, 14.854], [10.2, 5.34, 15.527], [7.687, 1.408, 16.968], [7.18, 4.798, 15.731], [10.229, 3.002, 14.989], [7.111, 7.979, 19.034], [10.58, 10.451, 18.902], [2.466, 1.622, 16.32], [3.517, 3.206, 16.456], [5.619, 9.308, 17.147], [10.043, 6.322, 14.018], [6.943, 10.35, 14.888], [4.963, 3.356, 12.116], [0.814, 7.15, 16.793], [3.705, 3.5, 14.525], [7.058, 8.825, 16.122], [0.797, 2.267, 18.59], [3.602, 7.947, 18.984], [1.017, 0.726, 17.262], [8.573, 9.157, 17.157], [7.767, 2.345, 14.656]]}, "run_times": ["melt and quench of 2 cells with the learned potential PET-MAD, 64 runs (166 atoms): 3,141 to 6,192 s each on 4 vCPUs (AMD EPYC).", "r²SCAN relaxation, 128 runs (166 atoms): 117 to 1,399 s each on 16 vCPUs (AMD EPYC, Intel Xeon).", "HSE06 single point, 4 runs (166 atoms): 472 to 750 s each on 16 vCPUs (AMD EPYC, Intel Xeon)."]}